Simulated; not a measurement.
{"formula": "Pt2Sc2O7", "space_group": "Fd-3m", "property": "infrared spectrum", "method": {"name": "r²SCAN, from the harmonic vibrations at Γ and the Born charges", "program": "dft", "known_error": "In our tests of r²SCAN on 200 measured infrared and Raman lines of 41 crystals, half of the frequencies were within 1.6% and nine in ten within 7%, soft ones worst, but no intensity was compared with a measurement."}, "notes": ["By symmetry, the optical modes are A1g + Eg + 4T2g, seen in Raman spectra alone; 7T1u, seen in infrared spectra alone; and 3A2u + 3Eu + 2T1g + 4T2u, seen in neither.", "Only a few kinds of bond are examined in naming a mode's motion, so it may also stretch others.", "The lines are at their harmonic, transverse frequencies. Stability away from Γ wasn't calculated. Intensities are areas, averaged over directions and for a mole of the formula as it's written. A relative one has the largest as 100, and is null where symmetry forbids the line. Only the main shares of the kinetic energy are given.", "The values leave out spin–orbit coupling.", "The remaining notes are on the crystal's structure and ground state.", "In our tests on compounds of Rh, Ir, Pd, Pt or Au with oxygen or a halogen, the gap in r²SCAN was typically 30 to 50% narrower than HSE06's, which may itself be too wide."], "caution": "Some of these results are doubtful; see the notes after them.", "structure": {"origin_choice": 2, "cell": {"a": 9.86}, "sites": [["Pt", "16c", 0, 0, 0], ["Sc", "16d", 0.5, 0.5, 0.5], ["O", "8b", 0.375, 0.375, 0.375], ["O", "48f", 0.3486, 0.125, 0.125]], "relaxed_in": "r²SCAN", "starting_structure": "a calculated one from the Materials Project"}, "values": {"infrared_active_lines": 7, "strongest_line_cm-1": 370, "its_intensity_km_per_mol": 3025, "total_intensity_km_per_mol": 7672, "highest_polar_longitudinal_frequency_cm-1": 727, "lines": [{"frequency_cm-1": 144, "symmetry": "T2u", "relative_intensity": null, "raman_active": false, "kinetic_energy": "Sc 96%", "motion": "stretches Sc–O"}, {"frequency_cm-1": 147, "symmetry": "Eu", "relative_intensity": null, "raman_active": false, "kinetic_energy": "Pt 62%, Sc 30%"}, {"frequency_cm-1": 156, "symmetry": "T1u", "relative_intensity": 34, "raman_active": false, "kinetic_energy": "Sc 48%, Pt 48%"}, {"frequency_cm-1": 186, "symmetry": "T2u", "relative_intensity": null, "raman_active": false, "kinetic_energy": "Pt 89%"}, {"frequency_cm-1": 198, "symmetry": "T1u", "relative_intensity": 3, "raman_active": false, "kinetic_energy": "Sc 60%, Pt 38%"}, {"frequency_cm-1": 249, "symmetry": "A2u", "relative_intensity": null, "raman_active": false, "kinetic_energy": "Pt 96%"}, {"frequency_cm-1": 251, "symmetry": "T1u", "relative_intensity": 6, "raman_active": false, "kinetic_energy": "Sc 63%, Pt 22%", "motion": "stretches Sc–O"}, {"frequency_cm-1": 263, "symmetry": "Eu", "relative_intensity": null, "raman_active": false, "kinetic_energy": "Sc 70%, Pt 24%", "motion": "stretches Sc–O"}, {"frequency_cm-1": 268, "symmetry": "T1g", "relative_intensity": null, "raman_active": false, "kinetic_energy": "O 100%", "motion": "stretches Sc–O"}, {"frequency_cm-1": 342, "symmetry": "T1u", "relative_intensity": 1, "raman_active": false, "kinetic_energy": "O 88%", "motion": "stretches Sc–O"}, {"frequency_cm-1": 370, "symmetry": "T1u", "relative_intensity": 100, "raman_active": false, "kinetic_energy": "O 89%", "motion": "stretches Sc–O"}, {"frequency_cm-1": 375, "symmetry": "T2g", "relative_intensity": null, "raman_active": true, "kinetic_energy": "O 100%", "motion": "stretches Sc–O"}, {"frequency_cm-1": 406, "symmetry": "A2u", "relative_intensity": null, "raman_active": false, "kinetic_energy": "Sc 85%", "motion": "stretches Sc–O"}, {"frequency_cm-1": 424, "symmetry": "T2g", "relative_intensity": null, "raman_active": true, "kinetic_energy": "O 100%", "motion": "stretches Sc–O"}, {"frequency_cm-1": 427, "symmetry": "T2u", "relative_intensity": null, "raman_active": false, "kinetic_energy": "O 97%", "motion": "stretches Sc–O"}, {"frequency_cm-1": 488, "symmetry": "Eg", "relative_intensity": null, "raman_active": true, "kinetic_energy": "O 100%", "motion": "stretches Sc–O and Pt–O"}, {"frequency_cm-1": 528, "symmetry": "A1g", "relative_intensity": null, "raman_active": true, "kinetic_energy": "O 100%", "motion": "stretches Sc–O and Pt–O"}, {"frequency_cm-1": 534, "symmetry": "A2u", "relative_intensity": null, "raman_active": false, "kinetic_energy": "O 86%"}, {"frequency_cm-1": 561, "symmetry": "T2g", "relative_intensity": null, "raman_active": true, "kinetic_energy": "O 100%", "motion": "stretches Sc–O"}, {"frequency_cm-1": 579, "symmetry": "T1u", "relative_intensity": 23, "raman_active": false, "kinetic_energy": "O 89%"}, {"frequency_cm-1": 581, "symmetry": "Eu", "relative_intensity": null, "raman_active": false, "kinetic_energy": "O 85%", "motion": "stretches Pt–O and Sc–O"}, {"frequency_cm-1": 673, "symmetry": "T1u", "relative_intensity": 86, "raman_active": false, "kinetic_energy": "O 93%", "motion": "stretches Pt–O"}, {"frequency_cm-1": 698, "symmetry": "T1g", "relative_intensity": null, "raman_active": false, "kinetic_energy": "O 100%", "motion": "stretches Pt–O"}, {"frequency_cm-1": 710, "symmetry": "T2u", "relative_intensity": null, "raman_active": false, "kinetic_energy": "O 96%", "motion": "stretches Pt–O"}, {"frequency_cm-1": 747, "symmetry": "T2g", "relative_intensity": null, "raman_active": true, "kinetic_energy": "O 100%", "motion": "stretches Pt–O"}]}, "ground_state": {"method": "r²SCAN", "program": "dft", "energy_above_hull_meV_per_atom": 0, "magnetic_order": "none"}, "notes_on_the_results": {"notes": ["The second strongest line, at 673 cm⁻¹, is 86% as strong as the strongest, so a small error could make them change places.", "The Born charges, as means over directions and each element's atoms, are 2.65 for Pt, 4.03 for Sc and −1.91 for O. A line's dipole needn't follow from the mean Born charges, since their principal values run from 0.46 to 3.75 for Pt and from −2.71 to −1.17 for O. A flat surface's strongest phonon polariton, at which the permittivity is −1, lies at 719 cm⁻¹, and most of its motion is that of lines of higher frequency than the one at 370 cm⁻¹."]}, "run_times": {"this_property": ["r²SCAN DFPT Γ-point phonons, permittivity and Born charges with their ground state (22 atoms, 4×4×4 k-mesh, further k-points of its own for the field's response): 45 s on 16 vCPUs (AMD EPYC)."]}}